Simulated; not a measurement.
{"material": "amorphous Ge₃₇Te₆₃", "nominal_atomic_percent": {"Ge": 37.0, "Te": 63.0}, "how_its_cells_were_made": "A learned potential (a NEP) cooled 6 melts of about 100 atoms (starting temperature 1200 K) at 0.7 to 2.1 K/ps, under 0.3 GPa, and another, PET-MAD, annealed them. VASP, in r²SCAN+rVV10 without spin, then relaxed each glass's atoms and volume at 0 K. The melts were cooled under a load, which was chosen to bring six trial glasses near their measured densities. So fast a quench leaves more disorder than a real glass has, and the composition may really crystallise or unmix.", "cell": "Number 3 of 6. One cell's values scatter about the glass's.", "atoms_in_the_cell": {"Ge": 37, "Te": 63}, "structure": {"method": "A learned potential's quench, last relaxed in r²SCAN+rVV10 by our DFT code.", "cubic_cell_side_angstrom": 14.713, "positions_angstrom": {"Ge": [[1.09, 14.67, 3.65], [10.92, 12.86, 10.45], [11.48, 5.02, 3.95], [11.98, 6.68, 0.76], [8.06, 4.8, 4.61], [8.02, 9.43, 10.5], [4.8, 6.84, 6.31], [8.91, 14.59, 8.5], [4.93, 9.48, 3.03], [4.85, 11.08, 13.96], [0.35, 1.78, 6.9], [8.58, 8.74, 5.14], [2.5, 12.83, 11.0], [4.3, 5.15, 2.55], [12.83, 5.4, 11.77], [0.81, 5.87, 0.13], [7.04, 2.71, 1.52], [8.84, 0.85, 2.56], [12.05, 13.51, 1.97], [1.98, 7.56, 4.19], [7.94, 7.03, 1.39], [1.42, 12.39, 0.77], [12.92, 9.84, 8.04], [14.24, 7.71, 4.98], [8.2, 2.9, 11.16], [3.6, 3.45, 13.79], [6.38, 13.71, 5.46], [10.21, 5.61, 11.61], [4.46, 9.53, 10.17], [0.14, 2.22, 12.46], [8.06, 5.99, 8.23], [6.21, 6.16, 10.0], [11.35, 9.38, 12.02], [8.29, 11.5, 2.34], [5.38, 0.98, 10.17], [12.75, 11.26, 5.05], [9.81, 14.56, 13.96]], "Te": [[2.27, 5.55, 12.56], [10.8, 10.57, 6.67], [8.97, 2.2, 5.05], [10.1, 6.24, 5.88], [10.08, 7.46, 13.62], [5.67, 3.75, 11.13], [11.78, 2.53, 4.81], [9.81, 9.24, 2.76], [6.72, 12.93, 8.12], [3.89, 6.97, 9.01], [0.25, 2.5, 4.4], [12.99, 13.9, 4.87], [11.96, 1.31, 9.52], [2.08, 3.64, 1.44], [3.09, 14.3, 8.28], [9.01, 11.4, 11.95], [11.14, 1.3, 1.24], [14.29, 0.27, 10.66], [5.1, 12.46, 11.74], [9.51, 3.94, 9.14], [6.59, 1.21, 7.7], [9.75, 4.9, 1.98], [1.09, 11.35, 13.01], [8.0, 0.28, 11.07], [6.57, 7.82, 12.06], [0.16, 10.47, 6.36], [7.4, 13.77, 0.43], [13.1, 7.29, 8.62], [3.05, 7.44, 1.76], [3.99, 12.54, 1.24], [6.71, 11.09, 4.51], [14.19, 8.24, 14.54], [0.67, 6.35, 7.1], [3.51, 9.36, 5.4], [9.85, 13.34, 3.83], [13.85, 5.67, 3.08], [13.3, 3.37, 8.19], [13.85, 7.87, 11.7], [2.36, 10.87, 9.14], [6.13, 5.07, 0.42], [0.16, 14.67, 1.01], [3.69, 13.35, 5.7], [2.63, 1.33, 12.43], [13.13, 4.52, 14.23], [6.3, 4.53, 6.84], [12.54, 13.5, 12.68], [9.57, 3.48, 13.22], [6.03, 1.31, 14.23], [0.03, 13.87, 7.13], [2.9, 5.27, 5.25], [6.49, 7.27, 3.79], [5.43, 2.15, 3.67], [10.16, 8.17, 9.76], [2.69, 2.34, 7.93], [6.64, 9.84, 8.29], [6.89, 9.8, 0.29], [10.83, 12.07, 14.67], [3.31, 1.15, 2.19], [0.93, 10.8, 2.77], [13.1, 11.28, 10.18], [2.97, 9.36, 13.3], [0.36, 4.28, 10.56], [12.86, 10.19, 2.65]]}}, "density": {"method": "The volume that VASP's r²SCAN+rVV10 gave after the learned potential's quench.", "known_error": "It was about 4% under the measured density in 32 chalcogenide glasses and films.", "g_per_cm3": 5.59}, "thermal_conductivity": {"method": "Calculated by the harmonic theory of Allen and Feldman, in r²SCAN+rVV10 without spin, by our plane-wave PAW DFT code. That relaxed the cell's atoms again at its volume, to 0.003 eV/Å, and found its force constants by perturbation theory, at 300 eV and Γ. They were interpolated to 4×4×4 wavevectors. The long-ranged forces of the Born charges are left out in this cell, where the filled and empty levels at that k-point, which may be a defect's, lie within 0.5 eV, and the levels there are smeared by 0.05 eV. A mode's diffusivity sums its couplings to the others by the heat flux, and we gave that sum's delta function a Gaussian's standard deviation of 0.3 meV, which is four spacings of the lower half of the modes. The modes have Bose–Einstein statistics, and the structure is frozen at every temperature. Anharmonicity, the long free paths of sound waves, any electrons' heat and a film's interfaces are left out.", "known_error": "It usually reads low, and it failed its check on changes. For about 35 chalcogenide glasses and films at room temperature, it gave a median of about 0.75 of the measured value, and 0.6 to 1.15 for eight in ten. Most bulk selenides read about 0.7, as did Ge₂Sb₂Te₅, the best-measured film, while one laboratory's films and two Te-rich glasses mostly read high. It followed the changes among bulk Ge–Ga–Se glasses, but among like tellurides it did worse than assuming none. Other temperatures are unchecked, and many such glasses soften or crystallise below 600 K.", "cautions": ["Some of these results are doubtful; see the notes after them."], "at_300_k_w_per_m_k": 0.156, "along_x_y_and_z_at_300_k_w_per_m_k": [0.168, 0.15, 0.151], "by_temperature_w_per_m_k": {"100 K": 0.146, "150 K": 0.152, "200 K": 0.155, "250 K": 0.156, "300 K": 0.156, "400 K": 0.157, "500 K": 0.157, "600 K": 0.157}, "notes_on_the_results": {"cautions": ["In this cell, some interpolated modes away from Γ are imaginary, and are left out."]}}, "notes_on_the_results": {"remarks": ["2 of the 6 melts showed Bragg peaks at first, and ended amorphous only when cooled again, faster."]}, "run_times": ["r²SCAN+rVV10 relaxation, perturbation theory and Allen–Feldman sums in our DFT code (100 atoms): 1,164 s on 16 vCPUs (AMD EPYC)."]}